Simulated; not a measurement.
{"formula": "DyCuSn", "space_group": "P6_3/mmc", "property": "Seebeck coefficient against doping and temperature", "of": {"carriers": "holes"}, "method": {"name": "Boltzmann equation at a constant relaxation time, on HSE06's bands without spin–orbit coupling, as our own script fitted them to its levels and r²SCAN's", "program": "Our DFT code and BoltzTraP2 26.3.1", "known_error": "In our tests on five undoped semimetals at 300 K, it had the wrong sign in two, and missed the measured coefficients by 8 to 79 μV/K, while it gave another, Fe₂VAl, a false gap of about 1 eV. In later tests with our DFT code on ScAs and WSi₂, whose bands overlap by over 1 eV, it had the right signs, and missed their small coefficients by up to 7 μV/K. Our only test on a doped crystal whose bands overlap by over 0.1 eV in r²SCAN was Cu₃SbSe₄, which is really a semiconductor, and there it missed measured coefficients by up to 370 μV/K. Those tests were with spin–orbit coupling."}, "notes": ["Each mass is that of one parabolic band with as many holes and the same conductivity or Seebeck coefficient. Those are of the holes alone, and count the undoped crystal's own among them.", "The values without an axis are for grains of all orientations side by side.", "While one sign of carrier conducts, the coefficient depends on how the relaxation time changes with energy, and not on its length. The second set of values has scattering in proportion to the density of states, which in doped crystals missed measurements by more, nearly always falling short, and sometimes had the wrong sign. Among undoped semimetals it had the measured sign in CoSi, NbP, NbAs, TaAs and ScAs, but on r²SCAN's bands not in Fe₂VAl.", "Doping only moves the Fermi level in the static crystal's bands, which is crude at 10²¹ per cm³. Phonon drag and polarons are left out, and whether the crystal can be so doped or so heated isn't calculated.", "The remaining notes are on the crystal's structure and ground state.", "A real form can lie above another if it is made at high pressure or temperature. DFT can also misrank two forms, as r²SCAN puts rutile above anatase, and hcp Co above bcc.", "Dy is calculated as trivalent, with its 4f electrons held in the core, so their moment and levels are left out. Its PAW file is pslibrary's, regenerated with an added f projector that was set by agreement with VASP.", "The ground state's values with spin–orbit coupling are our DFT code's without it, plus the changes that VASP finds in r²SCAN, since our DFT code can't add it with our PAW files that hold 4f electrons in the core."], "caution": "Some of these results are doubtful; see the notes after them.", "values": {"net_doping_per_cm3": [1e+18, 1e+19, 1e+20, 1e+21], "seebeck_coefficient_microvolt_per_K": {"300 K": [-3, -3, -3, -5], "600 K": [-7, -7, -7, -8], "900 K": [-10, -10, -10, -10]}, "seebeck_coefficient_with_scattering_by_density_of_states_microvolt_per_K": {"300 K": [6, 6, 5, -1], "600 K": [9, 9, 8, 0], "900 K": [11, 11, 10, 2]}, "seebeck_coefficient_by_axis_microvolt_per_K": {"a": {"300 K": [-5, -5, -5, -7], "600 K": [-10, -10, -11, -13], "900 K": [-15, -15, -16, -17]}, "c": {"300 K": [6, 6, 6, 6], "600 K": [10, 10, 11, 12], "900 K": [12, 12, 13, 19]}}, "conductivity_over_relaxation_time_1e18_per_ohm_m_s": {"300 K": [230, 230, 230, 220], "600 K": [230, 230, 230, 210], "900 K": [230, 230, 230, 220]}, "conductivity_over_relaxation_time_by_axis_1e18_per_ohm_m_s": {"a": {"300 K": [280, 280, 280, 260], "600 K": [280, 280, 280, 260], "900 K": [280, 280, 280, 260]}, "c": {"300 K": [120, 120, 120, 130], "600 K": [120, 120, 120, 130], "900 K": [120, 120, 130, 140]}}, "undoped_seebeck_coefficient_microvolt_per_K": {"300 K": -3, "600 K": -7, "900 K": -10}, "undoped_seebeck_coefficient_with_scattering_by_density_of_states_microvolt_per_K": {"300 K": 6, "600 K": 9, "900 K": 11}, "undoped_seebeck_coefficient_by_axis_microvolt_per_K": {"a": {"300 K": -5, "600 K": -10, "900 K": -15}, "c": {"300 K": 6, "600 K": 10, "900 K": 12}}, "undoped_conductivity_over_relaxation_time_1e18_per_ohm_m_s": {"300 K": 230, "600 K": 230, "900 K": 230}, "undoped_conductivity_over_relaxation_time_by_axis_1e18_per_ohm_m_s": {"a": {"300 K": 280, "600 K": 280, "900 K": 280}, "c": {"300 K": 120, "600 K": 120, "900 K": 120}}, "undoped_carriers_of_each_sign_per_cm3": {"300 K": 1.3e+21, "600 K": 1.3e+21, "900 K": 1.4e+21}, "fermi_level_below_the_valence_band_top_eV": {"300 K": [1.06, 1.06, 1.07, 1.17], "600 K": [1.06, 1.06, 1.07, 1.17], "900 K": [1.07, 1.07, 1.08, 1.17]}, "conductivity_mass_in_electron_masses": {"300 K": [0.34, 0.34, 0.34, 0.38], "600 K": [0.34, 0.34, 0.35, 0.39], "900 K": [0.36, 0.36, 0.36, 0.4]}, "seebeck_mass_in_electron_masses": {"300 K": [0.64, 0.64, 0.63, 0.52], "600 K": [0.61, 0.61, 0.61, 0.56], "900 K": [0.6, 0.6, 0.6, 0.59]}, "overlap_of_these_bands_eV": 1.49}, "structure": {"cell": {"a": 4.466, "c": 7.507}, "sites": [["Dy", "2a", 0, 0, 0], ["Cu", "2c", "1/3", "2/3", 0.25], ["Sn", "2d", "1/3", "2/3", 0.75]], "relaxed_in": "r²SCAN", "starting_structure": "a calculated one from the Materials Project"}, "ground_state": {"method": "r²SCAN", "program": "our DFT code", "energy_above_hull_meV_per_atom": 52, "magnetic_order_without_4f_moments": "none"}, "notes_on_the_results": {"notes": ["The bands are r²SCAN's, corrected by a fit to HSE06's own levels at 58 k-points. Near the edges the fit misses a point that is left out of it by about 3 meV, on average.", "The bands have an overlap of 1.49 eV, against an overlap of 1.29 eV in r²SCAN. A narrow gap or an overlap can change much with the method, and these results with it. The 4f electrons of Dy are held in the core. That leaves out their moments, which would scatter the carriers, and their levels, which may lie in the gap and trap them.", "Within 0.3 eV of their top, the valence bands have maxima at a point near k = (0, 0, 0.15) (2 valleys, shared by 2 bands). Here k is in the reciprocal axes of the conventional cell. Valleys with a barrier of under 15 meV between them count as one.", "These bands leave out spin–orbit coupling, which our DFT code can't give with the PAW files that we made to hold 4f in the core. It would change the coefficient wherever it splits or moves a band's edge, and may well split the holes', which several bands share. In VASP's r²SCAN, the bands have an overlap of 1.29 eV with it, and an overlap of 1.29 eV without.", "BoltzTraP2 interpolated the bands from 715 k-points that symmetry leaves distinct, and misses further points in and around the overlap by about 10 meV.", "If the real crystal has a gap, even HSE06 may leave it too narrow or closed, since the structure was relaxed without one, which can move the bonds that set it.", "The undoped crystal's own electrons and holes change the coefficient by 10 μV/K or more up to 10²¹ per cm³ at 300 K, up to 10²¹ at 600 K and up to 10²¹ at 900 K, and the second set's often at heavier doping and lower temperature too. Those values, of which some even have their sign reversed, hang on the overlap, and on giving electrons and holes the same relaxation time.", "The undoped values hang on the overlap, and the coefficient above all on the assumption that electrons and holes have the same relaxation time. At 300, 600 and 900 K the two sets disagree even in its sign, so the bands alone don't settle it.", "No doping that was calculated gives the coefficient the carriers' own sign, so they have no power factor.", "The remaining notes are on the crystal's structure and ground state.", "The crystal lies 52 meV per atom above another structure of this formula, one from the Materials Project in space group P6_3mc."]}, "run_times": {"this_property": ["Our DFT code, r²SCAN single point with band energies, 7 runs (6 atoms, 486 k-points): from 11 s (bands at 14 k-points) to 28 s (bands at 218 k-points) on 4 vCPUs (Intel Xeon), summing to 2.4 min.", "Gaussian-process model of a hybrid's correction to the bands, 3 runs: 1 s each on 4 vCPUs (AMD EPYC), summing to 3 s.", "Our DFT code, HSE06 single point with band energies, 2 runs (6 atoms, 75 k-points, light settings): 71 s (bands at 20 k-points) and 2.3 min (bands at 28 k-points) on 16 vCPUs.", "BoltzTraP2, band interpolation and Boltzmann transport (6 atoms, 11 bands, 715 irreducible k-points): 22 s on 4 vCPUs (AMD EPYC).", "BoltzTraP2, band interpolation and search for valleys (6 atoms, 11 bands, 715 irreducible k-points): 18 s on 4 vCPUs (AMD EPYC).", "Together these used 68 vCPU-minutes."]}}